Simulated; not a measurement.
{"formula": "Fe2Pd7Cu2", "space_group": "C2/m", "property": "magnetic ground state among collinear orders", "method": {"name": "r²SCAN", "program": "dft", "known_error": "On metals of V to Ni other than oxides and halides in our tests, it told rightly whether a magnet has a net moment or is an antiferromagnet in 82 of 96, made strong magnets' net moments 14% too large on average, and gave moments to 13 of 22 that have no magnetic order. Its competing phases and elements may have used any of our builds. Put on one zero, their energies agreed within 0.13 meV per atom in nine of ten, but about one magnetic run in fifty ended in another state."}, "notes": ["The moments are spins alone, and a site's is that within a sphere whose radius is about 0.4 of its atom's shortest bond.", "A label such as Pd1 counts that element's sites, in the structure's order.", "Moments that are too large can reverse the polarisation's sign, as they do in iron.", "r²SCAN puts the magnetic metals Cr, Fe and Co too low in energy beside many of their compounds, so one that has been made can seem unstable, most of all where that element is among its competing phases.", "In our tests r²SCAN made most magnetic metals' net moments too large, a few by over half. A weak moment can be several times too large, and even a large one may not be real."], "caution": "Some of these results are doubtful; see the notes after them.", "structure": {"cell": {"a": 6.516, "b": 7.501, "c": 6.532, "beta": 102.59}, "sites": [["Fe", "4g", 0, 0.3073, 0], ["Pd", "2c", 0, 0, 0.5], ["Pd", "4i", 0.1648, 0, 0.917], ["Pd", "8j", 0.2251, 0.308, 0.6972], ["Cu", "4i", 0.3995, 0, 0.6493]], "relaxed_in": "r²SCAN", "starting_structure": "a calculated one from the Alexandria database"}, "values": {"magnetic_order": "ferromagnetic", "kind_of_order_is_decided_in_this_method": true, "net_moment_μB_per_formula_unit": 8.43, "magnetisation_T": 0.63, "site_moments_μB": {"Fe": 3.46, "Pd1": 0.11, "Pd2": 0.32, "Pd3": 0.22, "Cu": 0.06}, "spin_polarisation_at_fermi_level_percent": -50, "list_of_orders": [{"order": "parallel spins", "energy_meV_per_magnetic_atom": 0}, {"order": "spins opposed in none of the Fe–Fe pairs at 2.89 Å, none at 3.37 Å and half at 6.53 Å", "energy_meV_per_magnetic_atom": 15.1}, {"order": "spins opposed in none of the Fe–Fe pairs at 2.89 Å, none at 3.37 Å and all at 6.53 Å", "energy_meV_per_magnetic_atom": 34}, {"order": "spins opposed in all of the Fe–Fe pairs at 2.89 Å, none at 3.37 Å and none at 6.53 Å", "energy_meV_per_magnetic_atom": 64}]}, "ground_state": {"method": "r²SCAN", "program": "dft", "energy_above_hull_meV_per_atom": 92}, "notes_on_the_results": {"notes": ["By their coarse meshes of k-points, the list's energies can be several meV off.", "The polarisation is averaged over about 0.1 eV, and is negative since it favours the minority spin.", "This is the lowest state found from 15 collinear starts. The list's distances and energies, per Fe, are from rougher runs with fewer k-points, on the structure relaxed from parallel spins. With the two compared states relaxed and with the full k-points, the best other state of short period (spins opposed in none of the pairs at 2.89 Å, none at 3.37 Å and all at 6.53 Å) lies 30 meV per Fe higher. An order that turns over less often, as with two layers up and two down, or unevenly, as with one spin in four, lies closer to parallel spins, at +11.1 meV per Fe with the full k-points, but isn't counted as the best other state. The list leaves out further states, from +65 up."]}}